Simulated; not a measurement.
{"formula": "MgSc2Se4", "space_group": "Fd-3m", "property": "band gap under pressure", "method": {"name": "r²SCAN, from cells of slightly less and more volume with the shape and atoms relaxed, at 0 K", "program": "dft", "known_error": "In our tests of r²SCAN on nine mostly stiff crystals without moments, the gap's dE/d ln V was on average 1.0 eV from the measured one and its dE/dP 7 meV per GPa, though a soft crystal's error per GPa can be many times that."}, "notes": ["The remaining notes are on the crystal's structure and ground state.", "The gap in r²SCAN is typically 20 to 30% too narrow, by our tests."], "caution": "The crystal's structure or ground state is in some doubt; see the notes after the results.", "structure": {"origin_choice": 2, "cell": {"a": 11.176}, "sites": [["Mg", "8a", 0.125, 0.125, 0.125], ["Sc", "16d", 0.5, 0.5, 0.5], ["Se", "32e", 0.2575, 0.2575, 0.2575]], "relaxed_in": "r²SCAN", "starting_structure": "a calculated one from the Materials Project"}, "values": {"gap_slope_with_pressure_meV_per_GPa": -19.2, "gap_slope_with_log_volume_eV": 1.21, "least_direct_gap_slope_with_log_volume_eV": 1.21, "hydrostatic_bulk_modulus_GPa": 62.9}, "ground_state": {"method": "r²SCAN", "program": "dft", "energy_above_hull_meV_per_atom": 0, "band_gap_eV": 1.53, "magnetic_order": "none"}, "notes_on_the_results": {"notes": ["With 2% less and more volume (steps of 0.02 in ln V), and the shape and atoms relaxed, the pressure changes by +1.31 and −1.21 GPa, which is a bulk modulus of 62.9 GPa.", "The r²SCAN gap changes by −25 meV when squeezed and by +23 meV when stretched, so dE/d ln V is 1.21 eV and dE/dP is −19.2 meV per GPa.", "The gap stays direct, so the least direct gap has nearly the same slope.", "The remaining notes are on the crystal's structure and ground state.", "Learned potentials relaxed some other structures of this formula and put them higher, and DFT didn't calculate them, so one may still be lower."]}, "run_times": {"this_property": ["r²SCAN relaxation in a fixed cell, 3 runs (14 atoms, 5×5×5 k-mesh, 3 steps): 15 to 25 s each on 16 vCPUs (AMD EPYC), summing to 58 s.", "r²SCAN single point with band energies, 3 runs (14 atoms, 3×3×3 k-mesh, bands at 8 k-points): 9 to 10 s each on 4 vCPUs (AMD EPYC), summing to 28 s.", "Together these used 17 vCPU-minutes."]}}